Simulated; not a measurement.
{"formula": "Sb2S3", "space_group": "Pnma", "property": "surface energy and band edges", "of": {"face": "(2 0 1)", "termination": "S, with 2 Sb at 1.09 Å beneath it as cut"}, "method": {"name": "r²SCAN+rVV10 on a slab, with HSE06 for the band edges that are marked so", "program": "our DFT code", "known_error": "In our tests on ten faces, ionisation energies were on average 0.4 eV off in HSE06 and 0.8 in r²SCAN, and up to 1.1 and 1.7 too low (MgO), and seven faces' affinities 0.3 and 0.4 eV off on average, and up to 0.9 and 1.2; the surface energy is untested."}, "notes": ["The band edges are the crystal's own, and leave out the face's states in the gap.", "Layers, chains or molecules can stay where the learned potential left them, with forces under the limit, so the outer atoms' moves are unsure.", "The cut breaks 4.1 Sb–S (2.84 Å) bonds per nm², besides 2.1 Sb–S (3.16 Å) contacts, for the two new faces together.", "The slab is bare and stoichiometric. A learned potential (PET-OMat) chose its cut and starting positions, from which r²SCAN+rVV10 relaxed it, with its middle held. A reconstruction may have been missed.", "The values leave out spin–orbit coupling.", "The remaining notes are on the crystal's structure and ground state.", "The gap in r²SCAN+rVV10 is typically 20 to 30% too narrow, by our tests."], "caution": "The crystal's structure or ground state is in some doubt; see the notes after the results.", "values": {"surface_energy_J_per_m2": 0.3, "ionisation_energy_eV": 5.58, "electron_affinity_eV": 4.11, "ionisation_energy_hse06_eV": 5.76, "electron_affinity_hse06_eV": 3.93, "gap_at_face_eV": 1.32, "empty_surface_states_below_conduction_bottom_eV": 0.15, "tensile_surface_stress_averaged_over_directions_N_per_m": 0.2, "outer_atoms_move_out_from_slab_middle_A": {"S": -0.11}}, "structure": {"cell": {"a": 11.479, "b": 3.842, "c": 11.214}, "sites": [["Sb", "4c", 0.0289, 0.25, 0.1732], ["Sb", "4c", 0.3526, 0.25, 0.965], ["S", "4c", 0.0496, 0.25, 0.6223], ["S", "4c", 0.2046, 0.25, 0.3091], ["S", "4c", 0.376, 0.25, 0.5608]], "relaxed_in": "r²SCAN+rVV10", "starting_structure": "a calculated one from the Materials Project", "slab": {"atoms": 80, "thickness_A": 20.4, "surface_cell": {"a": 3.84, "b": 25.2, "gamma": 90.0}}}, "ground_state": {"method": "r²SCAN+rVV10", "program": "our DFT code", "energy_above_hull_meV_per_atom": 0, "magnetic_order": "none"}, "notes_on_the_results": {"notes": ["Another cut of this face gives 0.29 J/m², as the mean of its two sides.", "The remaining notes are on the crystal's structure and ground state.", "The crystal's relaxation began in space group Pmn2_1 with 20 atoms in the primitive cell, and ended within 0.03 Å of the higher symmetry of space group Pnma.", "Only estimates put some other structures of this formula higher, so one may still be lower. They rest partly on a stored DFT result in ABINIT's r²SCAN, shifted by a fit to the scale of our DFT code's r²SCAN+rVV10, and partly on a structure that a learned potential relaxed, and DFT didn't."]}, "run_times": {"this_property": ["The learned potential PET-OMat, first guess at the structure, which DFT may not use (20 atoms): 10 s on 4 vCPUs (Intel Xeon).", "The learned potential PET-OMat, screening and relaxations of candidate slabs, 4 runs: from 75 s (at most 128 atoms, 1 face) to 4.5 min (at most 200 atoms, 1 face) on 16 vCPUs, summing to 13 min.", "Our DFT code, r²SCAN+rVV10 relaxation in a fixed cell, 8 runs (cell with vacuum): from 2.9 min (20 atoms, 10 k-points, 5 steps) to 18 min (80 atoms, 5 k-points, 11 steps) on 16 vCPUs, summing to 56 min.", "Our DFT code, r²SCAN+rVV10 single point, 5 runs (20 atoms): from 42 s (30 k-points) to 96 s (12 k-points, cell with vacuum) on 4 vCPUs, summing to 5.2 min.", "Our DFT code, r²SCAN+rVV10 single point, 11 runs (cell with vacuum): from 36 s (40 atoms, 12 k-points) to 4.3 min (60 atoms, 4 k-points) on 16 vCPUs, summing to 19 min.", "Our DFT code, r²SCAN+rVV10 single point with band energies, 4 runs (cell with vacuum): from 2.5 min (60 atoms, 12 k-points, bands at 21 k-points) to 10 min (80 atoms, 6 k-points, bands at 15 k-points) on 16 vCPUs, summing to 21 min.", "Our DFT code, r²SCAN+rVV10 single point with band energies, 2 runs (20 atoms, bands at 1 k-point): 52 s (24 k-points) and 53 s (32 k-points) on 4 vCPUs (AMD EPYC).", "Our DFT code, HSE06 single point with band energies (20 atoms, 32 k-points, bands at 1 k-point): 65 s on 32 vCPUs (AMD EPYC).", "Our DFT code, HSE06 single point, 3 runs (cell with vacuum): from 2.5 min (20 atoms, 8 k-points) to 40 min (60 atoms, 4 k-points) on 16 vCPUs, summing to 63 min.", "Our DFT code, HSE06 single point (60 atoms, 4 k-points, cell with vacuum): 32 min on 32 vCPUs (AMD EPYC).", "Together these used 64 vCPU-hours.", "These runs were for 4 cuts of its faces together."]}}